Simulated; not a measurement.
{"formula": "Ca2BiVO6", "space_group": "Cmc2_1", "property": "point defect", "of": {"defect": "Sn on Bi's site"}, "method": {"name": "DD-RSH-CAM supercell at one k-point, with the atoms held where r²SCAN left them after a search in PBEsol, and corrected for its size", "program": "VASP 6.6.1, with our DFT code for the band gap and the permittivities, and pydefect 0.10.1 for the correction", "known_error": "Seventeen donors' levels were 0.19 eV from measured ones on average, but the six deeper than 0.1 eV were 0.4 off and the worst 1.7."}, "notes": ["Charges from +1 to −1 were calculated, in a supercell of 80 atoms whose images lie 10.5 Å apart. There, at one mean-value k-point, away from Γ, VASP relaxed nine defect structures with PBEsol, and then, with r²SCAN, the best at each charge that the defect held. A relaxation stops, often at its first step in the second functional, once it is predicted to gain under 4 meV more in the first or 8 meV in the second, and that gain is counted. One that runs out of steps may have up to 50 meV left. The size correction (after Kumagai and Oba) uses a static permittivity of 9.9 to 15.7 by axis.", "VASP then ran DD-RSH-CAM on three of the defect's structures and on the perfect cell, with the atoms held. Those are the states that were stable in r²SCAN or might become so, and the hybrid hasn't tested any other charge. The valence-band top is the perfect cell's highest level, moved by r²SCAN's step from its k-point to the true top, and the gap of 5.5 eV is DD-RSH-CAM's by our DFT code. These values leave out spin–orbit coupling, which hardly changes the ground state's gap. DD-RSH-CAM's share of exact exchange falls from 100% at short range to 26% at long range, which is the inverse of the crystal's electronic permittivity, and is half way between at 0.4 Å. Where a band edge is made of d levels whose shell isn't full, DD-RSH-CAM's gap can be far too wide: by 1 to 3 eV in the monoxides from MnO to NiO (Liu et al., 2020, J. Phys.: Condens. Matter 32, 015502). In our tests it is 0.7 eV too wide in TiO₂, whose shell is empty, and in LiCoO₂, whose cobalt has no moment, it is 6.5 eV where HSE06 gives 4.2.", "Only the nearest neighbours are listed, so longer bonds may be left out."], "caution": "Some of these results are doubtful; see the notes after them.", "structure": {"cell": {"a": 8.877, "b": 11.937, "c": 5.545}, "sites": [["Ca", "8b", 0.1965, 0.1064, 0], ["Bi", "4a", 0, 0.4099, 0.0139], ["V", "4a", 0, 0.1836, 0.4523], ["O", "4a", 0, 0.0534, 0.3216], ["O", "4a", 0, 0.1825, 0.7621], ["O", "8b", 0.1525, 0.496, 0.7532], ["O", "8b", 0.1559, 0.2475, 0.3343]], "relaxed_in": "r²SCAN", "starting_structure": "a calculated one from the Materials Project"}, "values": {"host_band_gap_eV": 5.47, "stable_charges": [1, 0, -1], "transition_levels": [{"charges": "+1/0", "above_valence_band_eV": 2.95, "below_conduction_band_eV": 2.53}, {"charges": "0/-1", "above_valence_band_eV": 3.06, "below_conduction_band_eV": 2.42}]}, "ground_state": {"method": "r²SCAN", "program": "our DFT code", "energy_above_hull_meV_per_atom": 0, "magnetic_order": "none"}, "notes_on_the_results": {"notes": ["As the Fermi level rises through the gap, the defect's charge goes from +1 to 0, then −1. (+1/0) lies 2.95 eV above the valence-band top and 2.53 eV below the conduction-band bottom. (0/−1) lies 3.06 eV above the valence-band top and 2.42 eV below the conduction-band bottom.", "Counting from the valence-band top, the study from r²SCAN's energies, in HSE06's gap of 4.2 eV, has (+1/0) at 2.05 eV; (0/−1) at 2.23 eV. That puts (+1/0) 2.15 eV and (0/−1) 1.97 eV below HSE06's conduction-band bottom.", "At a charge of −1, it has 4 O at 2.23 Å, where Bi had 4 O at 2.20 to 2.23 Å. At a charge of 0, with one unpaired electron and 50% of the atoms' spin on one Sn, it has 4 O at 2.10 Å, where Bi had 4 O at 2.20 to 2.23 Å. At a charge of +1, it has 5 O at 2.02 to 2.10 Å, where Bi had 4 O at 2.20 to 2.23 Å, and lies 0.4 Å off the site, and one O atom has moved 0.9 Å towards the defect's site.", "At a charge of +1, DD-RSH-CAM leaves a force of 0.9 eV/Å, net of any in the perfect cell, on an atom, so that state might gain up to some tenths of an eV by relaxing.", "The charge 0 is stable by only 0.05 eV, which is within this method's error, so it may not be stable at all.", "The remaining notes are on the crystal's structure and ground state.", "Without spin–orbit coupling, a wide gap in r²SCAN of an oxide of Bi is typically within about 10% of the measured edge of absorption."]}, "run_times": {"this_property": ["Our DFT code, r²SCAN DFPT permittivity and Born charges with their ground state (20 atoms, 36 k-points, further k-points of its own for the field's response): 95 s on 4 vCPUs (Intel Xeon Platinum 8175M).", "Our DFT code, RPA@r²SCAN dielectric matrix at one q-point with its ground state (20 atoms, 2 k-points, 1,226 empty bands, 150 eV screening cutoff): 18 s on 16 vCPUs (AMD EPYC).", "Our DFT code, DD-RSH-CAM single point (20 atoms, 36 k-points): 70 s on 16 vCPUs (AMD EPYC).", "Our DFT code, DD-RSH-CAM's screened stand-in single point with band energies (20 atoms, 36 k-points, bands at 4 k-points): 2.2 min on 16 vCPUs (AMD EPYC).", "Our DFT code, r²SCAN single point (20 atoms, 36 k-points): 10 s on 4 vCPUs (AMD EPYC 9R45).", "Our DFT code, HSE06 single point with band energies (20 atoms, 36 k-points, bands at 4 k-points): 1.8 min on 16 vCPUs (AMD EPYC).", "Our DFT code, r²SCAN single point with band energies (20 atoms, 64 k-points, bands at 4 k-points): 21 s on 4 vCPUs (Intel Xeon 6975P-C).", "Our DFT code, r²SCAN DFPT Γ-point phonons, permittivity and Born charges with their ground state (20 atoms, 36 k-points, further k-points of its own for the field's response): 6 s on one H100 GPU.", "pydefect, finite-size charge corrections, 10 runs: 2 to 3 s each on 4 vCPUs, summing to 27 s.", "Its runs, timed or not, include those on the perfect crystal, and the semilocal search for the defect's structures."]}}